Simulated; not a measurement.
{"formula": "Rb2TcCl5F", "space_group": "I4mm", "property": "refractive index and optical absorption", "method": {"name": "r²SCAN+rVV10 by independent particles, moved to HSE06's gap, without excitons, local fields, phonons or spin–orbit coupling", "program": "dft", "known_error": "We have no test on magnets, and in our tests on 54 other crystals with direct gaps over 1.2 eV, it missed the refractive index measured below the gap by 3% on average."}, "notes": ["In a magnet one shift for all transitions is crude, and those within an ion's own shell, which colour many such crystals, are missing.", "The onsets share the error of HSE06's gap. In our one test on a magnet of a 4d or 5d metal HSE06's gap was about 2 eV wider than the measured one, and in 44 magnetic insulators of 3d metals it missed by 0.7 eV on average.", "The remaining notes are on the crystal's structure and ground state.", "Without a U, the gap in r²SCAN+rVV10 of a compound with moments on an open d shell can be several times too narrow.", "r²SCAN+rVV10 can choose the wrong magnetic order, or give one to a crystal that really has none."], "caution": "Some of these results are doubtful; see the notes after them.", "values": {"refractive_index_at_long_wavelengths": 1.81, "electronic_permittivity": 3.27, "refractive_index_at_589_nm": 1.86, "refractive_index_at_589_nm_by_polarisation": {"across c": 1.89, "along c": 1.79}, "birefringence_at_long_wavelengths": 0.081, "birefringence_at_589_nm": 0.099, "abbe_number": 21, "onset_of_direct_absorption_at_1_per_μm_eV": 3.62, "onset_above_band_gap_eV": 0.3, "onset_of_direct_absorption_at_10_per_μm_eV": 3.65, "direct_absorption_at_589_nm_per_μm": 0, "efficiency_of_an_ideal_solar_cell_0.5_μm_thick_by_direct_absorption_percent": 0.8}, "structure": {"cell": {"a": 6.923, "c": 9.687}, "sites": [["Rb", "4b", 0, 0.5, 0], ["Tc", "2a", 0, 0, 0.2499], ["Cl", "2a", 0, 0, 0.0073], ["Cl", "8c", 0.2413, 0.2413, 0.2511], ["F", "2a", 0, 0, 0.4499]], "relaxed_in": "r²SCAN+rVV10", "starting_structure": "a calculated one from the Alexandria database"}, "ground_state": {"method": "r²SCAN+rVV10", "program": "dft", "energy_above_hull_meV_per_atom": 26, "magnetic_order": "antiferromagnetic"}, "notes_on_the_results": {"notes": ["Every transition is moved up by 1.27 eV, which makes the least direct gap 3.34 eV, as in HSE06. The band gap in HSE06 is 3.32 eV, and without phonons nothing is absorbed between the two.", "The transition across r²SCAN+rVV10's least direct gap is forbidden or nearly so: its Kane energy 2|p|²/m is under 0.01 eV. The first transition at that point whose mean Kane energy is 1 eV or more lies 2.58 eV higher.", "Some polarisation reaches 1 per μm at 3.61 eV, and at 3.74 eV all of them do, a spread of 0.13 eV. By axis, it is first reached at 3.61 eV across c and 3.74 eV along c.", "Up to 10 eV, the mean ε₂, smoothed by 0.1 eV, has 6 peaks, of which the lowest in energy and the most prominent are 0.85 at 3.7 eV, 2.4 at 4.6 eV, 3.0 at 6.5 eV and 2.9 at 7.3 eV.", "The order of its spins splits polarisations that the given structure makes alike, so the spread of the onsets is unsure, and the birefringence may owe something to that order."]}, "run_times": {"this_property": ["HSE06 single point with band energies (18 atoms, 3×3×3 k-mesh, bands at 5 k-points, spin-polarised): 53 s on 16 vCPUs (Intel Xeon).", "r²SCAN+rVV10 single point with independent-particle optics (18 atoms, 96 k-points, 24-point k-mesh for the optics, 169 bands, k·p interpolation between the k-points, spin-polarised): 36 s on 16 vCPUs (AMD EPYC).", "r²SCAN+rVV10 single point with independent-particle optics (18 atoms, 96 k-points, 1 k-point for the optics, 42 empty bands, spin-polarised): 56 s on 16 vCPUs (Intel Xeon).", "Together these used 39 vCPU-minutes."]}}